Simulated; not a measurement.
{"reaction": "[CrF₃(H₂O)₃] + F⁻ ⇌ [CrF₄(H₂O)₂]⁻ + H₂O", "what": "Binding of F⁻, to give Cr(III) with 4 × fluoride, at a net charge of −1", "ligand": {"name": "fluoride", "as_a_neutral_molecule": "HF", "SMILES_without_its_movable_protons,_and_with_its_donors_numbered": "[F-:1]"}, "about": "An equilibrium in water at 25 °C and infinite dilution, of the sort that decides what wet etches, cleans and polishes dissolve and keep in solution. A complex here has one central atom, and is given in its lowest form found, with whatever number of bound waters that has. Ions and ligands are crossed to fill series, so many of these species would really precipitate, polymerise or react further, or form too slowly to be seen, and none of that is considered.", "series": ["Binding of F⁻, to give M(III) with 4 × fluoride, at a net charge of −1", "Binding of L, with a charge of −1, to give Cr(III) with 4 × L, at a net charge of −1", "Binding of F⁻, to give Cr(III) with n × fluoride, at a net charge of +3 − n"], "method": {"solvent": "There are two models of the water, both inside a continuum. The fuller one gives each solute 12 explicit outer waters, beyond any that are bound to its centre. The other has no outer waters. The continuum has no hydrogen bonds, and hydrates small or highly charged ions too weakly, so without outer waters a reaction that neutralises charge is often too favourable by many powers of ten.", "structures": "The learned potential OrbMol-v2, with a cheap continuum and corrections from DFT, searched the number of bound waters, the donors, the protons' places, the shape and the conformation. The lowest forms were then relaxed in B3LYP-D4 by PySCF, in C-PCM water with SMD's radii, with def2-SVP on H to F, def2-TZVP on heavier atoms (less the main groups' f functions), and diffuse functions on N, chalcogens and halogens. They were ranked by their free energy in ωB97M-V, the main method, less 8 kJ/mol for each bound water, which is our estimate of its gain from outer waters. The lowest was given outer waters, as were any close second and any likely form with one or two more bound waters, which may last only among outer ones. The lowest of those was then taken, by that method and the potential's vibrations, or by DFT's own where those were in doubt. It's used in every method. The model with no outer waters uses the form from which that cluster was begun, which needn't be its own lowest. Except under its clusters, a species is described below as it is with no outer waters.", "outer_waters": "The learned potential searched about 250 arrangements of the outer waters on that form, and B3LYP-D4 relaxed the whole of the likeliest cluster in which the solute keeps its protons and ligands. Its vibrations are from one-sided differences of DFT's forces, less the potential's estimate of their anharmonic error. A solute X has the chemical potential of X(H₂O)₁₂, less that of (H₂O)₁₂ at a twelfth of the liquid's concentration. One minimum so stands for the liquid's many arrangements. Bound waters may come off as it relaxes, which leaves more than 12 outer ones, and those further ones are subtracted at water's own chemical potential. The solute's conformation isn't searched again among the waters, so it may keep an inner hydrogen bond that they would really open. A free ligand, or an ion with only water's ligands, usually has the mean of two or three independent searches. Any CCSD(T) value with outer waters is ωB97M-V's, plus what CCSD(T) changes in the reaction without them, in which each proton is for this counted as H₃O⁺ less H₂O. There is none if a species has another form among the waters.", "free_energies": "All methods share the terms for nuclear motion: a rigid rotor with B3LYP-D4's unscaled harmonic vibrations, from differences of its forces, with Grimme's free-rotor entropy for modes under about 100 cm⁻¹. Small imaginary wavenumbers, which waters' nearly free turns often give, count as real. The terms include the spin's multiplicity and the symmetry number, which for a complex and its clusters is that of its donors on the nearest ideal polyhedron, halved if it's chiral and its ligand isn't. A linear complex has the whole molecule's, if that is larger. Other forms, conformers and orbital degeneracy aren't counted. Solutes are at 1 mol/L, and water is the pure liquid.", "stand_ins": "So it searched again, with a closed-shell element standing in for the centre, for the forms and outer waters of [CrF₄(H₂O)₂]⁻. DFT relaxed both results with the real element, and the second was taken if it was clearly lower or a new form.", "energies": "Final energies are single points by PySCF, in the def2-TZVPD basis with density fitting, in SMD's continuum of water at 25 °C, with SMD18's radii for Br and I and at least 2 Å for each metal. Elements past Kr have def2's scalar-relativistic core potentials, and there is no other relativity, no spin–orbit coupling and no counterpoise correction. The second continuum is C-PCM, with 1.2 times the van der Waals radii (1.32 Å for H, and at least 2.4 Å for metals) and no surface tensions. The values in a vacuum are on the same structures. There most ions with two or more negative charges don't bind their last electrons, which only the basis holds in. Open shells are unrestricted. Several fillings of the centre's open shell were tried where its levels lie close.", "water": "With outer waters, a water molecule's chemical potential is the step from (H₂O)₁₂ to (H₂O)₁₃, by the means of about 16 searches of each. Without them, it's that of one molecule in the continuum, at 55.34 mol/L.", "properties": "Charges, spins and Wiberg's bond orders are of ωB97M-V's orbitals in SMD, in intrinsic atomic orbitals that are built on the free atoms' Hartree–Fock orbitals. The frontier levels are that calculation's too, where the lowest empty one is often a diffuse state, and the dipole is about the centre of mass.", "tests": "Of 464 species that were searched again with twice the starts, 13 came out over 14 kJ/mol lower with outer waters, which is 2.5 powers of ten in a constant, and 13 as much higher. The largest fall was 25 kJ/mol. Of 925 searches of outer waters on ions that had several, 1 ended over 25 kJ/mol above their middle one, or the lower of two. Such a stray is left out, but wouldn't be noticed in a complex with a ligand, which nearly always has only one. In 189 reactions with no outer waters, ωB97M-V/def2-QZVPPD was 2.9 kJ/mol from the main method on average (4.2% of their free energies' mean size). In 189 reactions with no outer waters, ωB97M-V by Psi4 was 0.9 kJ/mol from the main method on average (1.3% of their free energies' mean size).", "runs": "The runs below include those on rival forms, whose warnings needn't apply to the forms that are used."}, "doubts": ["Some of these results are doubtful; see the notes after them."], "results": [{"model": "with 12 outer waters", "equation": "[CrF₃(H₂O)₃] + F⁻ ⇌ [CrF₄(H₂O)₂]⁻ + H₂O", "known_error": "Against 553 binding constants that were measured, or follow from measured constants, ωB97M-V's values with 12 outer waters were 2.5 powers of ten off on average (50% of their mean size), with a mean error of +1.8. The other methods' average misses were: PBE0-D3(BJ) 3.3, r²SCAN-D4 2.9, CCSD(T) 2.5 (on 131). Between like-charged cases that differ only in the ion or the ligand, the 2741 changes were off by 67% of their measured mean size, and 92% of the 1754 of a power of ten or more had the right sign. Within one oxidation state, the 2708 changes were off by 67% of their measured mean size, and 92% of the 1736 of a power of ten or more had the right sign. The check of ωB97M-V, whose marks were 2 powers of ten, 50% and 85%, was missed. For the 270 with a ligand that we class, like this one, as binding by one donor, the mean error was +0.3, with a standard deviation of 1.9. For the 16 with this case's charges, the mean error was −0.1, with a standard deviation of 2.0. For the 16 with this ion, the mean error was +0.8, with a standard deviation of 3.0. For the 44 with this ligand, the mean error was +0.1, with a standard deviation of 1.5.", "scatter": "Independent searches of one solute's outer waters scatter by about 6 kJ/mol, which here is a standard deviation of about 1.5 in the value.", "log₁₀ K of binding": {"ωB97M-V": 1.8, "PBE0-D3(BJ)": 1.3, "r²SCAN-D4": 1.3}, "agreement": "The 3 methods agree in sign, and span 0.5, or 28% of ωB97M-V's value. They share the structures and the model of the water, whose errors aren't in that spread."}, {"model": "with no outer waters", "equation": "[CrF₃(H₂O)₃] + F⁻ ⇌ [CrF₄(H₂O)₂]⁻ + H₂O", "known_error": "Against 553 binding constants that were measured, or follow from measured constants, ωB97M-V's values with no outer waters were 9.3 powers of ten off on average (185% of their mean size), with a mean error of +9.3. The other methods' average misses were: PBE0-D3(BJ) 10.0, r²SCAN-D4 10.1, LC-ωPBE-D3(BJ) 10.4, CCSD(T) 9.1 (on 188). Between like-charged cases that differ only in the ion or the ligand, the 2741 changes were off by 121% of their measured mean size, and 93% of the 1754 of a power of ten or more had the right sign. Within one oxidation state, the 2708 changes were off by 120% of their measured mean size, and 93% of the 1736 of a power of ten or more had the right sign. The check of ωB97M-V, whose marks were 2 powers of ten, 50% and 85%, was missed. For the 270 with a ligand that we class, like this one, as binding by one donor, the mean error was +6.9, with a standard deviation of 5.1. For the 16 with this case's charges, the mean error was +8.7, with a standard deviation of 4.2. For the 16 with this ion, the mean error was +14.1, with a standard deviation of 9.2. For the 44 with this ligand, the mean error was +14.4, with a standard deviation of 3.7.", "log₁₀ K of binding": {"ωB97M-V": 15.4, "PBE0-D3(BJ)": 15.2, "r²SCAN-D4": 16.3, "LC-ωPBE-D3(BJ)": 14.6}, "agreement": "The 4 methods agree in sign, and span 1.7, or 11% of ωB97M-V's value. They share the structures and the model of the water, whose errors aren't in that spread.", "in_another_continuum": {"ωB97M-V in C-PCM": 16.0}}], "free_energy's_parts_kJ_per_mol": {"ωB97M-V energy in a vacuum": -206.0, "ωB97M-V SMD solvation": 125.8, "B3LYP-D4 nuclear motion, with spin and symmetry": -7.6, "total with no outer waters": -87.8, "ωB97M-V change to the model with outer waters": 77.3, "total with 12 outer waters": -10.5}, "species": [{"species": "[CrF₃(H₂O)₃]", "spin": "quartet", "spins_tried": ["quartet"], "ωB97M-V_⟨S²⟩": 3.762, "coordination_number": 6, "shape": "octahedral", "opposite_each_other": ["F and F", "F and H₂O", "H₂O and H₂O"], "bonds_to_the_centre": [{"donor": "F", "B3LYP-D4_lengths_Å": [1.861, 1.878, 1.881], "ωB97M-V_bond_orders": [0.51, 0.46, 0.46]}, {"donor": "H₂O", "B3LYP-D4_lengths_Å": [2.054, 2.054, 2.087], "ωB97M-V_bond_orders": [0.3, 0.3, 0.26]}], "ωB97M-V_charges_e": {"Cr": 1.61, "F, on average": -0.7, "H₂O, on average": 0.16}, "ωB97M-V_spin_on_the_centre": 2.84, "most_positive_proton": {"on": "O", "ωB97M-V_charge_e": 0.441, "B3LYP-D4_bond_length_Å": 0.973}, "ωB97M-V_levels_eV": {"highest filled": -10.216, "lowest empty": 0.575}, "ωB97M-V_dipole_D": 9.14, "ωB97M-V_SMD_solvation_energy_kJ_per_mol": -183.1, "B3LYP-D4_zero_point_energy_kJ_per_mol": 212.8, "symmetry_number": 2, "searched": {"relaxations by the learned potential": 352, "constitutions ranked by DFT": 10, "forms that DFT began to relax": 9}, "its_clusters_with_outer_waters": [{"hydrogen_bonds_given_to_the_outer_waters": 6, "hydrogen_bonds_taken_from_them": 4, "ωB97M-V_charge_on_them_e": 0.24, "B3LYP-D4_bonds_to_the_centre_Å": {"F": [1.891, 1.9, 1.913], "H₂O": [2.017, 2.033, 2.043]}, "ωB97M-V_chemical_potential_less_that_with_no_outer_waters_kJ_per_mol": -47.0}]}, {"species": "F⁻", "spin": "singlet", "ωB97M-V_most_negative_donor's_charge_e": -1.0, "ωB97M-V_levels_eV": {"highest filled": -10.196, "lowest empty": 3.901}, "ωB97M-V_dipole_D": 0.0, "ωB97M-V_SMD_solvation_energy_kJ_per_mol": -358.7, "B3LYP-D4_zero_point_energy_kJ_per_mol": 0.0, "symmetry_number": 1, "its_clusters_with_outer_waters": [{"hydrogen_bonds_given_to_the_outer_waters": 0, "hydrogen_bonds_taken_from_them": 5, "ωB97M-V_charge_on_them_e": -0.36, "ωB97M-V_chemical_potential_less_that_with_no_outer_waters_kJ_per_mol": -73.5}, {"hydrogen_bonds_given_to_the_outer_waters": 0, "hydrogen_bonds_taken_from_them": 4, "ωB97M-V_charge_on_them_e": -0.35, "ωB97M-V_chemical_potential_less_that_with_no_outer_waters_kJ_per_mol": -68.4}, {"hydrogen_bonds_given_to_the_outer_waters": 0, "hydrogen_bonds_taken_from_them": 4, "ωB97M-V_charge_on_them_e": -0.33, "ωB97M-V_chemical_potential_less_that_with_no_outer_waters_kJ_per_mol": -70.5}]}, {"species": "[CrF₄(H₂O)₂]⁻", "spin": "quartet", "spins_tried": ["quartet"], "ωB97M-V_⟨S²⟩": 3.762, "coordination_number": 6, "shape": "octahedral", "opposite_each_other": ["F and F", "F and H₂O", "F and H₂O"], "bonds_to_the_centre": [{"donor": "F", "B3LYP-D4_lengths_Å": [1.878, 1.879, 1.901, 1.903], "ωB97M-V_bond_orders": [0.48, 0.48, 0.43, 0.42]}, {"donor": "H₂O", "B3LYP-D4_lengths_Å": [2.111, 2.112], "ωB97M-V_bond_orders": [0.24, 0.24]}], "ωB97M-V_charges_e": {"Cr": 1.62, "F, on average": -0.72, "H₂O, on average": 0.13}, "ωB97M-V_spin_on_the_centre": 2.83, "most_positive_proton": {"on": "O", "ωB97M-V_charge_e": 0.434, "B3LYP-D4_bond_length_Å": 0.972}, "ωB97M-V_levels_eV": {"highest filled": -9.803, "lowest empty": 0.754}, "ωB97M-V_dipole_D": 12.99, "ωB97M-V_SMD_solvation_energy_kJ_per_mol": -385.2, "B3LYP-D4_zero_point_energy_kJ_per_mol": 149.7, "symmetry_number": 2, "searched": {"relaxations by the learned potential": 704, "constitutions ranked by DFT": 17, "forms that DFT began to relax": 14}, "B3LYP-D4_harmonic_wavenumbers_cm⁻¹": "5 122 144 153 156 180 199 208 238 244 248 317 340 454 475 482 496 507 531 622 647 1570 1573 3743 3745 3817 3818", "B3LYP-D4_atoms_Å": "Cr 0.000 0.000 0.000; F -0.487 -0.050 1.839; F 0.790 0.144 -1.724; F -1.550 0.935 -0.501; F -0.760 -1.678 -0.367; O 1.797 -0.928 0.607; O 0.928 1.845 0.443; H 1.699 -1.489 1.394; H 1.746 2.016 -0.052; H 2.212 -1.490 -0.068; H 1.159 1.952 1.380", "its_clusters_with_outer_waters": [{"hydrogen_bonds_given_to_the_outer_waters": 4, "hydrogen_bonds_taken_from_them": 7, "ωB97M-V_charge_on_them_e": -0.1, "B3LYP-D4_bonds_to_the_centre_Å": {"F": [1.896, 1.914, 1.914, 1.933], "H₂O": [2.031, 2.048]}, "ωB97M-V_chemical_potential_less_that_with_no_outer_waters_kJ_per_mol": -49.6}], "the_first_cluster's_B3LYP-D4_atoms_Å": "Cr 0.000 0.000 0.000; F -0.519 -0.467 1.763; F 0.627 0.477 -1.765; F -1.453 1.239 -0.129; F -1.094 -1.385 -0.743; O 1.595 -1.254 0.096; O 1.224 1.423 0.819; H 1.546 -2.019 0.728; H 1.826 1.830 0.151; H 1.889 -1.630 -0.784; H 0.797 2.189 1.302; O -0.981 -3.789 0.505; H -1.066 -2.902 0.089; H -0.149 -3.726 1.022; O -0.272 -2.697 -2.965; H -0.399 -3.627 -2.663; H -0.621 -2.161 -2.219; O 0.115 3.547 1.987; H 0.784 4.224 2.171; H -0.351 3.851 1.163; O 0.582 4.108 -2.479; H 0.151 3.416 -3.029; H 1.369 3.646 -2.121; O -0.595 1.857 -3.677; H -0.136 1.272 -3.026; H -0.320 1.541 -4.551; O 2.503 2.313 -1.422; H 3.422 2.128 -1.669; H 1.967 1.563 -1.768; O -0.606 -5.213 -1.794; H 0.238 -5.686 -1.744; H -0.710 -4.776 -0.908; O -1.202 3.912 -0.348; H -1.345 2.939 -0.329; H -0.564 4.046 -1.088; O 1.412 -3.290 1.866; H 1.268 -2.762 2.694; H 2.185 -3.852 2.023; O 0.726 -1.543 3.808; H 0.265 -1.048 3.085; H 1.446 -0.962 4.095; O -3.030 1.239 -2.357; H -2.549 1.179 -1.504; H -2.312 1.461 -2.985; O 2.310 -2.242 -2.275; H 2.766 -3.094 -2.200; H 1.402 -2.461 -2.618"}], "notes_on_the_results": {"doubts": ["[CrF₃(H₂O)₃]: It has an imaginary wavenumber of 116i cm⁻¹, which was counted as real, so it may not be a minimum."]}, "run_times": ["a search by a learned potential (OrbMol-v2, with a cheap continuum), with single points by B3LYP-D4 in C-PCM water in PySCF, 3 runs (3 to 13 atoms): 18 to 135 s each on 8 vCPUs (AMD EPYC, Intel Xeon).", "relaxation of the likeliest forms by B3LYP-D4 in C-PCM water, in PySCF, 5 runs (11 to 13 atoms): 115 to 433 s each on 8 vCPUs (AMD EPYC, Intel Xeon).", "a search by a learned potential (OrbMol-v2, with a cheap continuum), with single points and forces by B3LYP-D4 in C-PCM water in PySCF, 2 runs (13 to 14 atoms): 142 to 276 s each on 8 vCPUs (AMD EPYC).", "relaxation of the likeliest forms by B3LYP-D4 in C-PCM water, in PySCF, 2 runs (3 to 5 atoms): 17 to 63 s each on 4 vCPUs (AMD EPYC).", "vibrations by B3LYP-D4 in C-PCM water, in PySCF (3 atoms): 5 s on 4 vCPUs (AMD EPYC).", "def2-TZVPD single points in PySCF, in four functionals in SMD water, and in ωB97M-V also in C-PCM and a vacuum, 11 runs (1 to 13 atoms): 8 to 323 s each on 4 vCPUs (AMD EPYC, Intel Xeon).", "vibrations by B3LYP-D4 in C-PCM water, in PySCF, 2 runs (11 to 13 atoms): 84 to 202 s each on 16 vCPUs (AMD EPYC, Intel Xeon).", "a search of outer waters by a learned potential (OrbMol-v2, with a cheap continuum), 5 runs (37 to 49 atoms): 409 to 914 s each on 32 vCPUs (AMD EPYC).", "relaxation with outer waters by B3LYP-D4 in C-PCM water, in PySCF, 6 runs (37 to 49 atoms): 219 to 1,503 s each on 16 vCPUs (AMD EPYC, Intel Xeon).", "vibrations with outer waters by B3LYP-D4 in C-PCM water, in PySCF, 8 runs (37 to 49 atoms): 590 to 1,693 s each on 32 vCPUs (AMD EPYC, Intel Xeon).", "def2-TZVPD single points in PySCF, in three functionals in SMD water, 2 runs (47 to 49 atoms): 1,472 to 1,602 s each on 16 vCPUs (Intel Xeon).", "single point by B3LYP-D4 in C-PCM water, in PySCF (1 atoms): 10 s on 4 vCPUs (AMD EPYC).", "def2-TZVPD single points in PySCF, in three functionals in SMD water, 3 runs (37 atoms): 510 to 528 s each on 8 vCPUs (AMD EPYC).", "a search by a learned potential (OrbMol-v2, with a cheap continuum and a closed-shell stand-in for the centre), with single points by B3LYP-D4 in C-PCM water in PySCF (8 atoms): 69 s on 8 vCPUs (AMD EPYC).", "a search by a learned potential (OrbMol-v2, with a cheap continuum and a closed-shell stand-in for the centre), with single points and forces by B3LYP-D4 in C-PCM water in PySCF (11 atoms): 145 s on 8 vCPUs (AMD EPYC).", "a search of outer waters by a learned potential (OrbMol-v2, with a cheap continuum), with a closed-shell stand-in for the centre (47 atoms): 855 s on 32 vCPUs (AMD EPYC)."]}